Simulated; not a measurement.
{"what": "Decomposition of SiCl4 in the gas", "formula": "SiCl4", "about": "The first step by which one uncharged molecule falls into two, in the gas, which competes with atomic layer deposition. Routes of several steps, chains of radicals, reactions between molecules and those on surfaces weren't searched, and any of them can be far faster. The molecule is a precursor, a co-reactant or a possible by-product of a cycle that deposits a conductor, and may never have been made. Formulas show which atoms are joined, and no multiple bonds.", "method": {"program": "The DFT code, in Gaussian basis sets, with all electrons and scalar relativity (X2C), but for the values that are marked as in plane waves.", "search": "The learned potential OrbMol-v2 searched each species' shapes, conformers and spins. It also ranked the breaking of every bond outside a ring, and the usual eliminations, in which an atom or group moves through a ring of up to six to another that then leaves. It sought the saddles of up to six with low products. DFT followed the loss of each ligand from a metal, and what the potential found likeliest of the rest. Retro-ene steps, those that break two bonds of a ring, and most within one alkyl group weren't searched.", "structures": "The lowest few forms of each low spin, and the saddles, were relaxed in PBE0-D3(BJ), which also gave the harmonic vibrations. That used x2c-TZVPPall on C and H, and the energies' basis on other atoms.", "energies": "Single points on those structures, each with a search for lower electronic states, in x2c-TZVPPall (quadruple zeta from K on) with added diffuse functions, and with no counterpoise correction. Open shells are unrestricted, and so is a singlet where that lowers it. Each species has the spin that is lowest in ωB97M-V, which is the main method, and a saddle has the molecule's. ωB97M(2) is a double hybrid, which can fail badly for a partly filled d shell.", "CCSD(T)": "On restricted Hartree–Fock orbitals, in x2c-TZVPPall, plus MP2's change on going to x2c-QZVPPall with added diffuse functions. Hf to Hg instead have cc-pwCVTZ-PP and cc-pwCVQZ-PP, with core potentials. The valence is correlated, with any shells just under it. It isn't extrapolated to a complete basis.", "plane_waves": "Four functionals that are used on metals' surfaces are shown for comparison, and enter no rate. They are PAW single points on the same structures and spins, with 10 Å or more between periodic images, and cutoffs centred on 510 or 570 eV. RPBE has no dispersion, and optB88-vdW is close kin to rev-vdW-DF2, so their agreement shows little.", "thermal_terms": "An ideal gas of rigid rotors with unscaled harmonic vibrations, in one conformer. The entropy of modes under about 100 cm⁻¹ is damped by Grimme's formula. All the methods share these terms, and the spin–orbit shift.", "charges_and_bond_orders": "Intrinsic charges come from the DFT code's own form of intrinsic atomic orbitals, and bond orders are Wiberg–Mayer indices in similar orbitals.", "rates": "A channel with a saddle has transition-state theory's rate, with no tunnelling. One without is a rough ceiling, as no path was calculated: the equilibrium constant, times the rate at which its products would rejoin at every collision of hard spheres 5 Å across. That ceiling and kT/h cap every channel. A barrier to rejoining, a change of spin or the need to line up can make the real rate lower by powers of ten. Each is then slowed to 100 Pa of N2 by Lindemann and Hinshelwood's formula, with strong collisions and harmonic states. They're forward rates alone, and an error of 10 kJ/mol changes one 8-fold at 300 °C. The shared entropies' error can be tenfold too, and isn't in the spread."}, "check_against_measurements": "On 36 measured main-group bond enthalpies (nearly all to H, halogens or alkyls, and none of them to Ga or In), ωB97M-V is off by a mean of 10 kJ/mol (3.1%), and passes the marks that were set beforehand. Against 5 measured rates of silanes' and aluminium alkyls' eliminations at high pressure, the rates were off by a mean factor of 18.1 in ωB97M-V, 19.8 in PBE0-D3(BJ) and 86.0 in r²SCAN-D4. As free-energy barriers, in ωB97M-V, 8 differences between them of over 0.2 eV (0.68 on average) were 29% off, and 100% had the right sign. So ωB97M-V missed our pass mark (tenfold, with differences under 50% off and 85% right in sign). No transition metal's rate was checked, nor the slowing at low pressure.", "searched": {"starts_of_the_molecule": 16, "channels_ranked_by_the_learned_potential": 2, "saddles_sought": 0, "saddles_that_it_found": 0}, "channels": [{"reaction": "SiCl4 → SiCl3 + Cl", "how": "a covalent bond breaks", "products_less_the_molecule": {"enthalpy_at_298_K_kJ_per_mol": {"ωB97M-V": 462.3, "PBE0-D3(BJ)": 443.7, "r²SCAN-D4": 441.7, "ωB97M(2)": 458.3, "CCSD(T)": 452.2}, "agreement": "They agree on its sign, and span 21 kJ/mol, or 4% of ωB97M-V's.", "the_same_in_plane_waves": {"rev-vdW-DF2": 434.6, "r²SCAN+rVV10": 443.8, "optB88-vdW": 429.7, "RPBE": 405.8}, "spin–orbit_shift_within_those_kJ_per_mol (only degenerate radicals' and atoms' first-order lowering)": -3.7, "PBE0-D3(BJ)_entropy_at_298_K_and_1_bar_J_per_mol_K": 153}, "ceiling_on_the_forward_rate_at_300_°C": {"log10_per_s_in_100_Pa_of_N2": {"ωB97M-V": -25.2, "PBE0-D3(BJ)": -23.6, "r²SCAN-D4": -23.5, "ωB97M(2)": -24.9, "CCSD(T)": -24.4}, "in_ωB97M-V": {"at_high_pressure": {"log10_per_s": -24.3, "Arrhenius_energy_kJ_per_mol": 461, "log10_of_the_prefactor_per_s": 17.7}, "log10_of_the_share_of_10_Pa_of_this_reactant_that_this_step_alone_would_split_at_equilibrium": -15.0}}}], "these_channels_together": {"conditions": "10 Pa of the vapour in 100 Pa of N2. In ωB97M-V at 300 °C the fastest is SiCl4 → SiCl3 + Cl, which has only a ceiling. It's for single molecules, with no oligomer counted.", "fastest_of_them_at_300_°C": "the same in every method", "log10_of_the_ceiling_on_the_forward_rate_per_s": {"100 °C": {"ωB97M-V": -47.1, "PBE0-D3(BJ)": -44.5, "r²SCAN-D4": -44.3, "ωB97M(2)": -46.5, "CCSD(T)": -45.7}, "200 °C": {"ωB97M-V": -33.7, "PBE0-D3(BJ)": -31.8, "r²SCAN-D4": -31.6, "ωB97M(2)": -33.3, "CCSD(T)": -32.7}, "300 °C": {"ωB97M-V": -25.2, "PBE0-D3(BJ)": -23.6, "r²SCAN-D4": -23.5, "ωB97M(2)": -24.9, "CCSD(T)": -24.4}, "400 °C": {"ωB97M-V": -19.3, "PBE0-D3(BJ)": -18.0, "r²SCAN-D4": -17.9, "ωB97M(2)": -19.1, "CCSD(T)": -18.6}}, "spread_across_methods_in_powers_of_ten": {"100 °C": 2.8, "200 °C": 2.2, "300 °C": 1.7, "400 °C": 1.5}, "°C_at_which_the_ceiling_on_the_forward_rate_reaches_0.01_per_s": {"ωB97M-V": "over 800", "PBE0-D3(BJ)": "over 800", "r²SCAN-D4": "over 800", "ωB97M(2)": "over 800", "CCSD(T)": "over 800"}, "°C_at_which_SiCl4 → SiCl3 + Cl_alone_would_split_1%_of_10_Pa_of_its_reactant_at_equilibrium": {"ωB97M-V": "over 800", "PBE0-D3(BJ)": "over 800", "r²SCAN-D4": "over 800", "ωB97M(2)": "over 800", "CCSD(T)": "over 800"}}, "species": [{"species": "SiCl4", "spin_in_ωB97M-V": "singlet", "in_PBE0-D3(BJ)": {"bond_lengths_Å": {"Si–Cl": [2.02]}, "dipole_moment_D": 0.0, "highest_filled_level_eV": -9.56, "orbital_gap_eV": 8.68, "zero_point_energy_kJ_per_mol": 19.2, "entropy_at_298_K_J_per_mol_K": 332, "atoms_Å": "Cl 0.000 0.000 0.000; Si 0.211 -0.644 -1.905; Cl -1.615 -0.914 -2.731; Cl 1.220 -2.396 -1.915; Cl 1.238 0.732 -2.972"}}, {"species": "Cl", "spin_in_ωB97M-V": "doublet"}, {"species": "SiCl3", "spin_in_ωB97M-V": "doublet", "in_PBE0-D3(BJ)": {"bond_lengths_Å": {"Si–Cl": [2.04]}, "atoms_Å": "Cl 0.000 0.000 0.000; Si -0.946 -0.781 -1.634; Cl -1.088 -2.809 -1.432; Cl -2.818 0.021 -1.785"}}], "relaxed_again_in_plane_waves": {"method": "From the same search, relaxed in rev-vdW-DF2 with the spin held, and with vibrations by finite differences. Its entropy is harmonic, at 1 bar, with softer modes raised to 50 cm⁻¹.", "species": [{"species": "SiCl4", "in_rev-vdW-DF2": {"spin": "singlet", "entropy_at_298_K_J_per_mol_K": 335, "wavenumbers_cm⁻¹_(imaginary_as_negative)": "137 138 208 208 208 397 590 590 590"}}]}, "run_times": ["search over shapes, conformers and spins, with the learned potential OrbMol-v2, 2 runs (4 to 5 atoms): 15 to 16 s each on 4 vCPUs (AMD EPYC, Intel Xeon).", "rev-vdW-DF2 relaxations and vibrations in plane waves, in the DFT code (5 atoms): 432 s on 8 vCPUs (AMD EPYC).", "single points in four functionals in plane waves, in the DFT code, 4 runs (1 to 5 atoms): 49 to 276 s each on 8 vCPUs (AMD EPYC).", "PBE0-D3(BJ) relaxations and vibrations, in the DFT code, 3 runs (1 to 5 atoms): 5 to 83 s each on 4 vCPUs (AMD EPYC).", "single points in four functionals, with PBE0's charges and bond orders, in the DFT code, 3 runs (1 to 5 atoms): 4 to 20 s each on 4 vCPUs (AMD EPYC).", "survey of the ways to fall apart, with the learned potential OrbMol-v2 (5 atoms): 17 s on 4 vCPUs (AMD EPYC).", "CCSD(T) in a triple-zeta basis, and MP2 in a quadruple-zeta one, in the DFT code, 2 runs (4 to 5 atoms): 16 to 26 s each on 8 vCPUs (AMD EPYC).", "CCSD(T) in a triple-zeta basis, and MP2 in a quadruple-zeta one, in the DFT code (1 atoms): 3 s on 4 vCPUs (AMD EPYC)."]}